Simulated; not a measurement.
{"step": "Rh(CH2CHCH2)3* → Rh(CH2CHCH2)2* + CH2CHCH2*", "covered_by": "O*, 8 in the cell, or 5.1 a nm²", "face": "Rh(111)", "about": "Part of a network of reactions for the thermal atomic layer deposition of Rh on itself. The slab was cut from the crystal at rev-vdW-DF2's lattice (a = 3.811 Å), and is 6.6 Å thick, with its lowest 50% of atoms held. In rev-vdW-DF2's tests of this slab with Cl, CO and an adatom, a finer k-mesh than the energies' moved an energy of adsorption by up to 0.01 eV (0.6%), a wider cell (where the site was the same) by 0.04 eV (2.1%), and more held layers by 0.06 eV (3.0%), where the percentages are of those energies' mean size. The clean slab has no moment in rev-vdW-DF2, but r²SCAN+rVV10 has a magnetic state that is 3 meV an atom lower, which isn't used.", "method": "Plane-wave PAW DFT in our DFT code. rev-vdW-DF2 made the structures and vibrations, from starts that learned potentials proposed, and r²SCAN+rVV10, optB88-vdW and RPBE are single points on those structures. optB88-vdW is close kin to rev-vdW-DF2, so their agreement shows little. RPBE has no dispersion, so it binds large fragments too weakly, to the slab and to each other. A star marks what is adsorbed. Energies are electronic, with no zero-point energy unless they say so. PET-MAD ran with D3 dispersion. The slab is Rh100, with its lowest 50 atoms held, in a cell of 1.57 nm² by 27.5 Å, with a dipole correction. Its k-mesh is 2×2 shifted for structures and 3×3 for energies, which are extrapolated from a Gaussian smearing of 0.2 eV. Each energy had a search for lower electronic states. rev-vdW-DF2's also tested for a magnet, and the other methods have spin only where it found one. In a bond or a structure the slab's atoms are marked (s) and the layer's (l), and z is from the slab's highest atom under the layer alone. Atoms count as bonded within 1.22 times the sum of their covalent radii plus 0.1 Å, and hollows of different stacking aren't told apart. Wavenumbers are with the slab held still, so by the reduced mass the stretch of a bond to one of its atoms is too low, by up to about half where that atom is much the lighter. The layer is held still too, so the stretch of a heavy atom's bond to one of its light atoms can be several times too low. The layer's copies are spectators, and whatever the equation names is added to them. Every structure has that same count, which stay whole on the slab but are arranged anew, and its energy is taken against the layer alone, as its own search arranged it, which needn't be the lowest way. What is added can squeeze the spectators into the rest of a small cell, which can cost more than on a wide face at this coverage. Only a metal atom that is added, bare or in a complex, may bond to spectators, and not if one of its ligands is their like. Any other bond to one counts as another species, and so as another step. Whether such a layer would form, or last at a process's temperature, isn't tested here. Each reactant and product is at its lowest found, in a cell of its own with the whole layer. But Rh(CH2CHCH2)3* was sought by landing the free molecule, so a lower form may lie behind a barrier. A path may pass through such a form, and the values still count from the given one.", "the_layer_alone_in_rev-vdW-DF2": {"copies_by_their_bonds": {"O to 3 Rh": 8}}, "search": "The learned potential PET-MAD began 32 scans, tried tops in 64 further arrangements of the spectators, and refined the lowest. A further search put DFT's top on the clean face among the spectators. Another search began from a low pose of Rh(CH2CHCH2)3* that DFT had relaxed. DFT tried only the lowest few paths, and a lower one may exist. Moves between sites, of the spectators too, are taken to be faster than the step.", "known_errors": ["Against 15 barriers of small molecules on Ru, Rh, Ir and NiAl, derived from measurements (three are those of functionals that match molecular beams, one of them RPBE), the mean absolute error was 0.41 eV (46% of the mean size) in rev-vdW-DF2, 0.50 (55%) in r²SCAN+rVV10, 0.35 (39%) in optB88-vdW and 0.16 (18%) in RPBE. On average rev-vdW-DF2 put the 7 from the gas 0.56 eV (77%) too low, the 5 splittings on the surface 0.29 eV (31%) too low and the 3 recombinations 0.28 eV (22%) too high. In rev-vdW-DF2, 29 differences between them of over 0.2 eV (0.87 on average) were 58% off, and 86% had the right sign. So rev-vdW-DF2 missed our pass mark (0.2 eV and 25%, with differences under 50% off and 85% right in sign). RPBE met it. Trends between faces are barely tested. No measured case had a halogen, a precursor or a large ligand, or was on Mo or a silicide.", "In all 26 whole reactions that were checked against tabulated enthalpies (of metal halides, carbonyls and RuO₄), all four methods put the way from the gaseous precursor to the film too far uphill, by a mean 1.6 to 1.9 eV a molecule (47% to 57% of the mean size). Their spread doesn't show this error, and how it's shared among the steps is unknown.", "That check is of clean faces. Among spectators only two values were checked, water's binding among O on Ru and CO's barrier to burning among O on Rh (with 0.44 of a layer, against the measured 0.5), and the mean absolute error was 0.18 eV (20% of the mean size) in rev-vdW-DF2, 0.33 (37%) in r²SCAN+rVV10, 0.18 (21%) in optB88-vdW and 0.27 (30%) in RPBE. These are too few for a pass.", "A lower arrangement may exist. A fragment that is no step's reactant has seldom had such a start.", "Of 161 random states and tops on covered faces, a search twice as long from another seed found one lower by over 0.1 eV for 29 (18%), by 1.12 eV at most, and only a higher one for 25. It found one for 1 of the 2 that had none.", "In 14 random cases with no spin in the narrower cells, VASP's r²SCAN+rVV10 gave the saddles' heights over their two ends within 0.008 eV of this program's on average (1.0% of their mean size), and 0.04 eV at worst."], "outcome": "The top is a saddle that was converged on DFT's forces, with a negative curvature along its mode. DFT relaxations from its two sides gave the structures before and after it. Those could stop at 0.05 eV/Å, so either may be a shelf and no true minimum.", "top_above_the_reactants_eV": {"covered": {"rev-vdW-DF2": 0.08, "r²SCAN+rVV10": 0.07, "optB88-vdW": 0.07, "RPBE": 0.07, "range": "0.01 eV, of values near zero (0.01 eV without RPBE)"}, "clean": {"rev-vdW-DF2": 0.0, "r²SCAN+rVV10": -0.05, "optB88-vdW": 0.02, "RPBE": -0.05}}, "top_above_the_free_molecule_eV": {"covered": {"rev-vdW-DF2": -1.77, "r²SCAN+rVV10": -2.39, "optB88-vdW": -1.8, "RPBE": 1.1, "range": "3.49 eV, 198% of their mean size (0.62 eV without RPBE)", "signs": "differ, but only by RPBE's"}, "clean": {"rev-vdW-DF2": -2.86, "r²SCAN+rVV10": -3.44, "optB88-vdW": -2.82, "RPBE": -0.27}}, "rise_of_the_top_from_the_clean_face_eV": {"rev-vdW-DF2": 1.09, "r²SCAN+rVV10": 1.05, "optB88-vdW": 1.02, "RPBE": 1.37, "range": "0.35 eV, 31% of their mean size (0.07 eV without RPBE)", "signs": "agree"}, "rates": {"about": "By transition-state theory, at kT/h over the highest in free energy of the top and the two sides, with no tunnelling, diffusion or count of equivalent paths. Where two fragments meet, a constant is per site, and is to be multiplied by both coverages. The adsorbate's atoms vibrate harmonically on a rigid slab, with imaginary modes and those under 50 cm⁻¹ raised to that, which understates the entropy of what is loosely bound. They leave out the layer's own vibrations and the entropy of its arrangements. The products apart have no energy here, so no rise to them is counted.", "°C": [200, 300, 400], "forward": {"rev-vdW-DF2_zero_point_change_to_the_top_eV": -0.04, "rev-vdW-DF2_prefactor_over_the_top_at_300_°C_per_s": "1.5e+13", "log10_rate_constant_per_s": {"rev-vdW-DF2": [12.6, 12.8, 12.9], "r²SCAN+rVV10": [12.8, 12.9, 13.0], "optB88-vdW": [12.7, 12.9, 13.0], "RPBE": [12.8, 12.9, 13.0], "range": [0.2, 0.1, 0.1], "range_without_RPBE": [0.2, 0.1, 0.1]}}, "from_the_gas": {"about": "Of an ideal gas that is trapped at every collision, and then either leaves or takes this step, on 15 sites a nm². It assumes a free way to where the path begins, which may be a ready hole in the layer, so the real chance may be orders of magnitude lower.", "collisions_per_site_and_s_at_10_Pa": [5400.0, 4900.0, 4500.0], "log10_chance_per_collision_if_the_way_in_is_free": {"rev-vdW-DF2": [0.0, 0.0, 0.0], "r²SCAN+rVV10": [0.0, 0.0, 0.0], "optB88-vdW": [0.0, 0.0, 0.0], "RPBE": [-17.2, -15.2, -13.8], "range": [17.2, 15.2, 13.8], "range_without_RPBE": [0.0, 0.0, 0.0]}}}, "in_rev-vdW-DF2": {"apart": {"Rh(CH2CHCH2)3*": "Rh to 3 Rh; C to 1 Rh (×3); C to 2 Rh; H to 1 Rh"}, "along_the_path": {"before": {"eV_against_the_top_on_the_structures_mesh": -0.07, "parting_Rh1–C21_Å": 2.18, "bonded": "Rh to 3 Rh; C to 1 Rh (×3); C to 2 Rh; H to 1 Rh"}, "top": {"eV_against_the_top_on_the_structures_mesh": 0.0, "parting_Rh1–C21_Å": 2.33, "bonded": "Rh to 3 Rh; C to 1 Rh (×3); C to 2 Rh; H to 1 Rh"}, "after": {"eV_against_the_top_on_the_structures_mesh": -0.25, "parting_Rh1–C21_Å": 2.84, "bonded": "Rh to 3 Rh; C to 1 Rh (×4); C to 2 Rh; H to 1 Rh"}}, "at_the_top": {"bonds_to_the_slab_Å": {"Rh1–Rh(s)": [2.6, 2.62, 2.65], "C7–Rh(s)": [2.12], "C10–Rh(s)": [2.13], "C18–Rh(s)": [2.12], "C23–Rh(s)": [2.18, 2.39], "H24–Rh(s)": [1.87]}, "own_bonds_Å": {"Rh1–C2": 2.21, "Rh1–C5": 2.29, "C2–C5": 1.4, "C5–C7": 1.47, "Rh1–C13": 2.24, "C10–C13": 1.47, "Rh1–C15": 2.16, "C13–C15": 1.41, "Rh1–C21": 2.33, "C18–C21": 1.46, "C21–C23": 1.45, "C23–H24": 1.16}, "bader_charge_e": -0.0, "bader_charges_e": {"Rh1": 0.3, "C2": -0.1, "C5": -0.05, "C7": -0.1, "C10": -0.11, "C13": -0.05, "C15": -0.1, "C18": -0.11, "C21": -0.08, "C23": -0.16}, "work_function_eV": {"the_layer_alone": 6.08, "with_it": 4.93}, "wavenumbers_cm-1": "257i 73 82 104 116 142 160 162 178 184 195 210 265 290 316 328 352 391 397 408 414 430 485 513 578 635 649 680 729 738 760 868 889 890 924 934 939 949 961 972 989 997 1014 1026 1074 1128 1142 1163 1169 1217 1221 1295 1352 1360 1384 1395 1398 1407 1466 1476 2289 2894 2915 2929 2933 2991 3000 3008 3009 3026 3028 3033 3037 3093 3095", "to_the_nearest_spectators_Å": ["H11–O(l) 3.05", "H12–O(l) 3.07", "H8–O(l) 3.10"], "structure_Å": "Rh1 0.00 0.00 2.05; C2 -1.14 0.66 3.82; H3 -1.88 -0.08 4.14; H4 -0.43 0.96 4.59; C5 -1.50 1.57 2.80; H6 -0.92 2.50 2.72; C7 -2.82 1.56 2.15; H8 -3.31 2.54 2.29; H9 -3.47 0.76 2.51; C10 2.85 1.53 2.15; H11 3.05 2.60 2.34; H12 3.76 0.94 2.29; C13 1.74 1.04 2.99; H14 1.24 1.81 3.57; C15 1.65 -0.30 3.41; H16 2.36 -1.03 3.01; H17 1.23 -0.54 4.40; C18 -0.07 -3.30 2.08; H19 0.93 -3.34 2.53; H20 -0.62 -4.25 2.24; C21 -0.86 -2.13 2.44; H22 -0.66 -1.67 3.42; C23 -2.20 -1.99 1.89; H24 -2.71 -3.03 1.79; H25 -2.90 -1.35 2.43; Rh(s) -1.51 -0.96 0.09; Rh(s) 1.27 -0.93 -0.05; Rh(s) -0.11 1.46 -0.10; Rh(s) -2.80 1.42 0.03; Rh(s) 2.59 1.43 0.04; Rh(s) -0.05 -3.28 -0.04; Rh(s) -2.78 -3.25 -0.06; O(l) 4.03 5.28 1.25; O(l) 5.18 -1.58 1.26; O(l) -5.39 4.60 1.26"}}, "notes": ["Where a top lies below the reactants or the products, the barrier is only the rise to the higher of those.", "In RPBE the reactant lies above the free molecule at this structure, so barriers and rates from that state mean little there."], "doubts": ["The barrier to getting through the layer from the gas has no estimate here, and may be what limits this step.", "Some of these results are doubtful; see the notes after them."], "notes_on_the_results": {"doubts": ["On PET-MAD 8 of 64 starts of Rh(CH2CHCH2)3* on the clean face broke up, so it may split as it lands. Its state is only the lowest that stayed whole."]}, "run_times": ["a search for a fragment's layers with the learned potential PET-MAD (133 atoms): 1,316 s on 16 vCPUs (AMD EPYC).", "anneals by molecular dynamics, and relaxations with a learned potential, and not DFT (108 atoms): 112 s on one shared H100.", "relaxations with a learned potential, and not DFT (108 atoms): 1 s on one shared H100.", "rev-vdW-DF2 relaxation of a slab in our DFT code, 4 runs (108 atoms): 73 to 109 s each on 16 vCPUs (AMD EPYC).", "rev-vdW-DF2 single point on a slab in our DFT code, with a search for lower electronic states, 4 runs (108 to 133 atoms): 65 to 1,212 s each on 16 vCPUs (AMD EPYC).", "a search for a fragment's poses with the learned potential PET-MAD (125 atoms): 641 s on 16 vCPUs (AMD EPYC).", "a search for a step's saddles with the learned potential PET-MAD, 4 runs (125 to 133 atoms): 2,524 to 4,553 s each on 16 vCPUs (AMD EPYC, Intel Xeon).", "a search for a fragment's poses among spectators with the learned potential PET-MAD (133 atoms): 521 s on 16 vCPUs (Intel Xeon).", "rev-vdW-DF2 search for a saddle and its ends in our DFT code, with the learned potential PET-MAD choosing the steps, 4 runs (133 atoms): 807 to 16,728 s each on 16 vCPUs (AMD EPYC, AMD EPYC 9755, Intel Xeon).", "r²SCAN+rVV10 single point on a slab in our DFT code, with a search for lower electronic states, 2 runs (108 to 133 atoms): 341 to 477 s each on 16 vCPUs (AMD EPYC).", "optB88-vdW single point on a slab in our DFT code, with a search for lower electronic states, 2 runs (108 to 133 atoms): 108 to 382 s each on 16 vCPUs (AMD EPYC).", "RPBE single point on a slab in our DFT code, with a search for lower electronic states, 2 runs (108 to 133 atoms): 83 to 123 s each on 16 vCPUs (AMD EPYC).", "rev-vdW-DF2 relaxation of a held top in our DFT code, with the learned potential PET-MAD choosing the steps, 2 runs (133 atoms): 309 to 509 s each on 16 vCPUs (AMD EPYC, Intel Xeon).", "rev-vdW-DF2 force constants of an adsorbate by finite differences in our DFT code, 5 runs (133 atoms): 1,101 to 1,577 s each on 16 vCPUs (AMD EPYC, Intel Xeon)."]}